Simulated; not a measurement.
{"formula": "Nb2Co2Ga", "space_group": "Immm", "property": "plasma frequency and Fermi velocity", "method": {"name": "r²SCAN", "program": "The DFT code and BoltzTraP2 26.3.1", "known_error": "In our tests on 28 metals, its plasma frequencies missed the measured ones by 13% in the median and were mostly too high, most of all in the magnets Fe and FeSn, at 1.7 and 2.6 times the measured."}, "notes": ["BoltzTraP2 interpolated the bands from 1269 irreducible k-points. The sums over the Fermi surface are at 300 K, without spin–orbit coupling. The plasma frequency is Drude's, unscreened. All electrons are taken to have one mean free path λ, which isn't calculated. Correlations that make electrons heavier are left out.", "The remaining notes are on the crystal's structure and ground state.", "r²SCAN puts the magnetic metals Cr, Fe and Co too low in energy beside many of their compounds, so one that has been made can seem unstable, most of all where that element is among its competing phases."], "values": {"plasma_frequency_eV": 4.33, "rms_fermi_velocity_1e5_m_per_s": 3.46, "resistivity_times_mean_free_path_1e-16_ohm_m2": 9.7, "lowest_plasma_frequency_eV": 3.82, "highest_plasma_frequency_eV": 4.83, "resistivity_times_mean_free_path_along_best_axis_1e-16_ohm_m2": 8.86, "resistivity_times_mean_free_path_along_worst_axis_1e-16_ohm_m2": 11.0}, "structure": {"cell": {"a": 3.887, "b": 4.982, "c": 7.309}, "sites": [["Nb", "4i", 0, 0, 0.2954], ["Co", "4g", 0, 0.2706, 0], ["Ga", "2b", 0, 0.5, 0.5]], "relaxed_in": "r²SCAN", "starting_structure": "a calculated one from the Alexandria database"}, "ground_state": {"method": "r²SCAN", "program": "dft", "energy_above_hull_meV_per_atom": 149, "magnetic_order": "none"}, "notes_on_the_results": {"notes": ["The plasma frequency is 4.83 eV along a, 4.29 along c and 3.82 along b, with a root mean square of 4.33. On their own k-mesh, these sums have 0.85 states per eV and atom at the Fermi level.", "The resistivity times λ is 8.86 × 10⁻¹⁶ Ω m² along a, 9.50 along c and 11.0 along b, with a harmonic mean of 9.70."]}, "run_times": {"this_property": ["r²SCAN single point with band energies, 4 runs (5 atoms, 600 k-points): from 15 s (bands at 320 k-points) to 27 s (bands at 497 k-points) on 4 vCPUs, summing to 75 s.", "r²SCAN single point with band energies (5 atoms, 600 k-points, bands at 1,269 k-points): 11 s on 16 vCPUs (AMD EPYC).", "BoltzTraP2, band interpolation and Boltzmann transport, 3 runs (5 atoms, 5 bands): from 4 s (188 irreducible k-points) to 12 s (1,269 irreducible k-points) on 4 vCPUs (AMD EPYC), summing to 21 s.", "Together these used 9.3 vCPU-minutes."]}}